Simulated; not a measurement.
{"formula": "Ba2Np2O7", "space_group": "Imma", "property": "refractive index and optical absorption", "method": {"name": "r²SCAN by independent particles, moved to HSE06's gap, without excitons, local fields, phonons or spin–orbit coupling", "program": "dft", "known_error": "We have no test on magnets, and in our tests on 54 other crystals with direct gaps over 1.2 eV, it missed the refractive index measured below the gap by 3% on average."}, "notes": ["Spin–orbit coupling, which is left out, splits a partly filled f shell, and may change the gap and this spectrum markedly.", "The onsets share the error of HSE06's gap. We have no test on such magnets, and in our tests on four magnetic dioxides of actinides HSE06 missed the measured gap by 0.3 eV on average.", "The remaining notes are on the crystal's structure and ground state.", "A partly filled 5f shell has several states in r²SCAN, and a calculation can end in one that is up to 0.1 eV per atom above the lowest, with another gap and another ranking of the magnetic orders.", "The ground state's moments on neptunium are the spins alone, without the orbital moments that spin–orbit coupling brings. The real moments on neptunium, and their order, may be quite different, or they may vanish.", "r²SCAN puts the filled 5f levels of neptunium too high and the empty ones too low, so the real gap may be much wider than r²SCAN's, as it was by 1.5 to 2 eV in our tests of three dioxides.", "The ground state's two gaps alone don't show whether spin–orbit coupling has inverted the bands.", "r²SCAN can choose the wrong magnetic order, or give one to a crystal that really has none."], "caution": "Some of these results are doubtful; see the notes after them.", "structure": {"cell": {"a": 8.18, "b": 11.275, "c": 8.141}, "sites": [["Ba", "4a", 0, 0, 0], ["Ba", "4c", 0.25, 0.25, 0.25], ["Np", "4b", 0, 0, 0.5], ["Np", "4d", 0.25, 0.25, 0.75], ["O", "4e", 0, 0.25, 0.8414], ["O", "8h", 0, 0.0923, 0.288], ["O", "16j", 0.2067, 0.1204, 0.5642]], "relaxed_in": "r²SCAN", "starting_structure": "a guess, made by putting other elements into another crystal's structure, and relaxing or resizing it with learned potentials"}, "values": {"refractive_index_at_long_wavelengths": 2.06, "electronic_permittivity": 4.23, "refractive_index_at_589_nm": 2.14, "refractive_index_at_589_nm_by_polarisation": {"along a": 2.14, "along b": 2.16, "along c": 2.12}, "birefringence_at_long_wavelengths": 0.023, "birefringence_at_589_nm": 0.041, "abbe_number": null, "onset_of_direct_absorption_at_1_per_μm_eV": 2.77, "onset_above_band_gap_eV": 0.25, "onset_of_direct_absorption_at_10_per_μm_eV": 3.06, "direct_absorption_at_589_nm_per_μm": 0, "efficiency_of_an_ideal_solar_cell_0.5_μm_thick_by_direct_absorption_percent": 7.7}, "ground_state": {"method": "r²SCAN", "program": "dft", "energy_above_hull_meV_per_atom": 12, "magnetic_order": "ferromagnetic"}, "notes_on_the_results": {"notes": ["Every transition is moved up by 1.85 eV, which makes the least direct gap 2.52 eV, as in HSE06. That is also its band gap.", "The transition across r²SCAN's least direct gap, at Γ, is forbidden or nearly so: its Kane energy 2|p|²/m is under 0.01 eV. No transition at that point up to 3.0 eV higher has a mean Kane energy of 1 eV.", "Some polarisation reaches 1 per μm at 2.72 eV, and at 2.93 eV all of them do, a spread of 0.20 eV. By axis, it is first reached at 2.72 eV along a, 2.75 eV along b and 2.93 eV along c.", "Up to 10 eV, the mean ε₂, smoothed by 0.1 eV, has peaks of 1.7 at 3.2 eV and 4.7 at 8.0 eV.", "The mean index rises by 0.1029 from 656 to 486 nm, for an Abbe number of 11.1, which doesn't count, since the crystal absorbs at or near those wavelengths.", "Sunlight (AM1.5G) offers 6.0 mA/cm² above the band gap of 2.52 eV, of which a film 500 nm thick on a mirror, with no reflection at its front, absorbs 3.8. With only the radiative loss of a perfect absorber with that gap, a film's efficiency would be 7.7%. That is as uncertain as the absorption near the edge.", "The shift exceeds the gap that it corrects, so the strength of the absorption near the edge is uncertain. Where that absorption is strong, the index is uncertain too, even at long wavelengths. In a magnet one shift for all transitions is crude, and those within an ion's own shell, which colour many such crystals, are missing. With Np, spin–orbit coupling could lower the edge by anything from almost nothing to about 1.2 eV, and no value from this spectrum is corrected for that. If p, d or f levels of Np form a band edge, spin–orbit coupling mixes them, which can brighten a weak or forbidden transition, though not one that parity forbids, and can shrink the spread between polarisations. r²SCAN misplaces the f levels of Np, so the transitions from or to them are unreliable.", "The remaining notes are on the crystal's structure and ground state.", "The gap depends on the magnetic order: on the k-points of the final runs in r²SCAN, an order with opposed spins at +5.7 meV per Np has a gap about 0.3 eV wider than the given order's."]}, "run_times": {"this_property": ["HSE06 single point with band energies (22 atoms, 3×3×3 k-mesh, bands at 6 k-points, spin-polarised): 13 min on 16 vCPUs (Intel Xeon).", "PBEsol+U single point, 2 runs (22 atoms, 2×2×2 k-mesh, spin-polarised): 25 to 56 s each on 4 vCPUs (Intel Xeon).", "PBEsol+U search for the lowest filling of the orbitals (22 atoms, 2×2×2 k-mesh, spin-polarised, light settings): 6.4 min on 4 vCPUs (Intel Xeon).", "HSE06 single point with band energies, with its SCF unconverged, 2 runs (22 atoms, 3×3×3 k-mesh, bands at 6 k-points, spin-polarised): 5.4 to 7.0 min each on 16 vCPUs (Intel Xeon).", "r²SCAN single point with independent-particle optics, 2 runs (22 atoms, 5×5×5 k-mesh, spin-polarised): 98 s (1 k-point for the optics, 98 empty bands) and 19 min (144 empty bands, k·p interpolation between the k-points) on 16 vCPUs (Intel Xeon).", "Together these used 13 vCPU-hours."]}}